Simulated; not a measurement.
{"formula": "Gd(SO4)F", "space_group": "Pnma", "property": "dielectric response", "method": {"name": "r²SCAN finite displacements for the vibrations and the Born charges, by forces and Berry phases, and HSE06 perturbation theory for the electronic permittivity, at 0 K, in its magnetic order", "program": "dft", "known_error": "In our tests of this method on magnetic insulators in which HSE06 gave a value, most of them with a U, the electronic permittivity was typically 5% from the measured one (12 crystals, whose mean errors reached 10%), and the static one typically 7% (15, many measured at room temperature, whose mean errors reached 21%)."}, "notes": ["Perturbation theory here doesn't take r²SCAN with spin, so the electronic permittivity is HSE06's, on the same structure.", "The indices and the reflectance, at normal incidence, hold well below the gap and above the vibrations, and the polarisability is by Clausius and Mossotti's relation. A single permittivity is a mean over directions, and the single index and the reflectance follow from the mean electronic permittivity. The principal indices are listed lowest first, and the birefringence is their spread.", "Tensors have x along a and y in the plane of a and b, and a Born tensor is that of the atom at its site's listed position, with a row for each direction of the field. An element's sites are numbered in the structure's order.", "The listed frequencies are harmonic, at Γ and transverse, with each degenerate set given once. Stability away from Γ wasn't calculated.", "The remaining notes are on the crystal's structure and ground state.", "The gap in r²SCAN is typically 20 to 30% too narrow, by our tests.", "r²SCAN can choose the wrong magnetic order, or give one to a crystal that really has none."], "caution": "The crystal's structure or ground state is in some doubt; see the notes after the results.", "structure": {"cell": {"a": 8.449, "b": 7.039, "c": 6.443}, "sites": [["Gd", "4c", 0.0532, 0.25, 0.1496], ["S", "4c", 0.4076, 0.25, 0.8127], ["O", "4c", 0.0177, 0.25, 0.5133], ["O", "4c", 0.243, 0.25, 0.8786], ["O", "8d", 0.0606, 0.5835, 0.1739], ["F", "4c", 0.2927, 0.25, 0.2986]], "relaxed_in": "r²SCAN", "starting_structure": "a calculated one from the Materials Project"}, "values": {"static_permittivity": 8.02, "electronic_permittivity": 2.63, "ionic_permittivity": 5.39, "refractive_index": 1.62, "principal_refractive_indices": [1.6, 1.619, 1.644], "birefringence": 0.044, "reflectance_below_the_gap": 0.056, "electronic_polarisability_Å3_per_formula_unit": 8.04, "static_permittivity_tensor": [[8.01, 0, 0], [0, 7.68, 0], [0, 0, 8.37]], "electronic_permittivity_tensor": [[2.62, 0, 0], [0, 2.56, 0], [0, 0, 2.7]], "born_charges_e": [{"site": "Gd", "mean": 4.19, "tensor": [[4.4, 0, -0.3], [0, 3.93, 0], [-0.06, 0, 4.24]]}, {"site": "S", "mean": 4.01, "tensor": [[3.98, 0, -0.31], [0, 3.76, 0], [-0.17, 0, 4.3]]}, {"site": "O1", "mean": -1.58, "tensor": [[-1.34, 0, 0.68], [0, -0.88, 0], [0.81, 0, -2.52]]}, {"site": "O2", "mean": -1.6, "tensor": [[-2.56, 0, 0.8], [0, -0.83, 0], [0.86, 0, -1.43]]}, {"site": "O3", "mean": -1.83, "tensor": [[-1.04, -0.16, -0.35], [-0.18, -2.64, -0.64], [-0.34, -0.63, -1.82]]}, {"site": "F", "mean": -1.36, "tensor": [[-2.41, 0, -0.47], [0, -0.7, 0], [-0.43, 0, -0.96]]}], "infrared_active_frequencies_cm-1": [76, 100, 144, 154, 166, 169, 172, 187, 209, 210, 222, 251, 252, 253, 374, 401, 441, 490, 501, 588, 607, 623, 648, 651, 1000, 1014, 1019, 1150, 1162, 1193, 1238], "permittivity_that_each_adds": [0.08, 0.11, 0.93, 0.9, 0.12, 0.65, 0.03, 0.12, 0.83, 0.09, 0.05, 0.0, 0.38, 0.01, 0.47, 0.0, 0.02, 0.01, 0.0, 0.02, 0.02, 0.0, 0.01, 0.04, 0.21, 0.02, 0.0, 0.16, 0.01, 0.12, 0.0], "other_optical_frequencies_cm-1": [41, 50, 62, 64, 75, 83, 102, 103, 113, 116, 118, 139, 149, 151, 152, 159, 162, 186, 189, 215, 217, 222, 249, 250, 251, 256, 261, 374, 408, 421, 421, 462, 479, 486, 588, 601, 606, 609, 621, 645, 650, 1001, 1027, 1028, 1037, 1045, 1141, 1167, 1196, 1265], "highest_polar_longitudinal_frequency_cm-1": 1283}, "ground_state": {"method": "r²SCAN", "program": "dft", "energy_above_hull_meV_per_atom": 0, "magnetic_order": "antiferromagnetic", "kind_of_order_is_decided_in_this_method": false}, "notes_on_the_results": {"notes": ["Of the 5.39 that the ions add to the mean permittivity, 0.93 comes from the vibration at 144 cm⁻¹ (kinetic energy 45% O, 41% Gd and 13% S), 0.90 from that at 154 cm⁻¹ (51% O, 28% Gd and 15% F) and 0.83 from that at 209 cm⁻¹ (57% O, 25% Gd and 16% S). The lowest vibration that adds 0.1 or more is at 100 cm⁻¹ (71% Gd and 19% O), and adds 0.11. The polar vibrations' mean frequency, weighted by what each adds and taken over inverse squares, is 184 cm⁻¹. That leaves out those under 100 cm⁻¹, which together add only 0.08.", "The lowest optical vibration's kinetic energy is 52% Gd, 33% O and 13% S, and the highest one's 57% O and 43% S.", "The structure's symmetry forbids piezoelectricity.", "For comparison, the crystal was relaxed again and calculated wholly in PBEsol. Its volume there is 0.9% smaller. Its gap on the k-mesh is then 3.55 eV. That gives a mean electronic permittivity of 2.98 and a static one of 8.95, with the lowest vibration at 41 cm⁻¹. That relaxation, and any run in PBEsol with phonons or Berry phases, count in this record's times, but not in its values.", "The remaining notes are on the crystal's structure and ground state.", "The magnetic order is undecided, since the lowest states are too close to rank with confidence.", "The gap depends on the order: in r²SCAN and on the same k-points, another state, with a net moment of 3.5 μB per formula unit, has a gap that is 0.07 eV narrower."]}, "run_times": {"this_property": ["r²SCAN finite-difference Γ-point phonons with their ground state (28 atoms, 36 k-points, spin-polarised): 14 min on 16 vCPUs (AMD EPYC).", "r²SCAN single point with Berry-phase polarisation, 27 runs (28 atoms, 48 k-points, spin-polarised): 22 to 35 s each on 16 vCPUs, summing to 13 min.", "HSE06 single point (28 atoms, 8 k-points, spin-polarised): 37 s on 16 vCPUs (AMD EPYC).", "HSE06 DFPT permittivity and Born charges with their ground state (28 atoms, 8 k-points, further k-points of its own for the field's response, spin-polarised): 4.7 min on 32 vCPUs (AMD EPYC).", "PBEsol single point (28 atoms, 36 k-points, spin-polarised): 36 s on 4 vCPUs (AMD EPYC).", "PBEsol single point (28 atoms, 96 k-points, spin-polarised): 22 s on 16 vCPUs (AMD EPYC).", "PBEsol relaxation (28 atoms, 36 k-points, spin-polarised, 6 steps): 22 s on 16 vCPUs (AMD EPYC).", "PBEsol single point with band energies, 2 runs (28 atoms, 96 k-points, spin-polarised): 31 s (bands at 14 k-points) and 56 s (bands at 66 k-points) on 16 vCPUs (AMD EPYC).", "PBEsol DFPT Γ-point phonons, permittivity and Born charges with their ground state (28 atoms, 36 k-points, further k-points of its own for the field's response, spin-polarised): 4.0 min on 16 vCPUs (AMD EPYC).", "Together these used 11 vCPU-hours."]}}